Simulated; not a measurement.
{"property": "XPS core-level shifts at a defect", "host": "wurtzite AlN", "formula": "AlN", "space_group": "P6_3mc", "defect": "Hf on a site of Al next to O on a site of N", "symbol": "Hf_Al–O_N(0)", "charge": 0, "series": ["Core-level shifts of O in wurtzite AlN", "Core-level shifts of Hf in wurtzite AlN", "Core-level shifts of the host's atoms around a guest on a site of Al next to O on a site of N in wurtzite AlN"], "method": "Every value is calculated by DFT, and not measured, in the plane-wave PAW program VASP 6.6.1. The cell has 160 sites, on a lattice from r²SCAN in our DFT code, with one mean-value k-point, a cutoff of 410 eV and the PAW files Al_GW, Hf_sv_GW, N and O. The start is the lowest state of this charge in an earlier search of many sites, shapes and spins, in r²SCAN and HSE06. Its relaxation is in the meta-GGA r²SCAN, as a closed shell. That state's bonds, charges and core levels are used to choose at most three atoms, within 5.5 Å of the defect. On that structure, r²SCAN, the screened hybrid HSE06 and the GGA PBEsol give each one's binding energy as the difference of two total energies (ΔSCF), without and with a whole core hole. Its electron leaves the cell, the valence electrons relax, and the atoms and the other core electrons are held. The hole has no spin, and there is no spin–orbit coupling. Such an energy holds a constant of the PAW file, so only its shift is given, from a reference in the same supercell. Our own code aligns each cell with the perfect one by its far atoms' core levels, and takes out the potential of a charged defect's images, as Kumagai and Oba's point charges (Phys. Rev. B 89, 195205) in the crystal's calculated static permittivity. Bader charges are from critic2, with the smooth valence density summed in the whole density's basins, so they can differ from all-electron ones. The warm-ups start from neutral atoms' density, which in a charged cell draws a harmless warning from VASP's mixer (BRMIX).", "definitions": "A positive shift is to a higher binding energy. It's that between two peaks of one sample, with one Fermi level, in the limit of few defects. A defect that moves the Fermi level also moves all the peaks together, which isn't counted. A charged defect's own potential is counted, with no screening by free carriers or by a nearby defect of the other sign. The initial-state part is from the Kohn–Sham core level in the ground state, and the screening part is the rest, which is negative where the electrons screen the hole better than at the reference. The final state is the one that an SCF with a closed shell reached, and there are no satellites, widths or intensities. Few atoms lie beside a dilute defect, so a shift doesn't show that its peak could be seen. A small v is a vacancy.", "lab_check": "This method missed its lab check, whose mark was a mean miss of 25%. On 36 shifts of a host's atom with one or two known bonds changed, r²SCAN's mean miss was 0.63 eV, or 56% of the measured shifts' mean size (59% in HSE06 and 52% in PBEsol). Of the 34 that were measured at 0.3 eV or more, it gave 33 the right sign and 1 almost no shift, but it gave the smaller shift of Si–H in silicon the wrong sign. All are lines of O, C, Si, Ge or As, so no metal's line was checked, and none was measured at a lone defect in a bulk crystal. They are of the same bond at a surface, at an interface or in a film, where its strain, screening and charge differ. Our shift was too large in 13 of the 14 where our defect was charged (mostly O–H), and too small in 15 of the 22 where it was neutral. On 6 shifts between two forms of a guest, mostly in heavily doped or implanted samples, r²SCAN's mean miss was 2.55 eV (89%), with every sign right. Most of that miss is from two shifts in SiO₂ between forms of opposite charge, which it made about 2.5 times too large.", "known_error": "In our tests in r²SCAN, a cell about twice as large moved 35 shifts at 16 charged defects by a mean 0.02 eV (1.5% of their mean size) and at most 0.08, and 12 shifts at 6 neutral ones by a mean 0.04 eV (6%) and at most 0.15, at a deep defect in silicon. A cutoff of 600 eV with harder PAW files for the light elements moved 20 shifts by a mean 0.01 eV (0.7%). Like atoms' core levels in the perfect cells differ by up to 0.04 eV, and mostly by under 0.01, so a shift of under 0.1 eV means little. Searching 61 defects again, with three times the random moves, found a lower state at 7 of their 183 stable charges (4%).", "notes": ["In our tests on a few gas molecules, this PAW file for Hf, with its frozen core, made Hf 4f shifts from the HfO₂ molecule's line about 0.3 eV (19%) larger than all-electron ΔSCF's in PySCF.", "In our tests on a few gas molecules, the frozen core of this PAW file for Al put two Al 2p shifts a mean 0.15 eV (12%) off all-electron ΔSCF's in PySCF."], "lines": [{"line": "O 1s", "atom": "O1", "which": "the defect's own O", "neighbours_in_r²SCAN": "3 Al at 1.79 to 2.03 Å and 1 Hf at 2.11 Å", "Bader_charge_in_r²SCAN_e": -1.67, "against": "the line of O_N(+1) in the same crystal", "shift_eV": {"r²SCAN": -2.28, "HSE06": -2.24, "PBEsol": -2.09}, "agreement_between_methods": "The three methods agree on the sign. They span 0.19 eV, or 9% of their mean size.", "parts_in_r²SCAN_eV": {"initial_state": -2.29, "screening": 0.01}, "alignment_and_images_included_in_r²SCAN_eV": -0.33, "reference_sites_in_r²SCAN": [{"neighbours": "4 Al at 1.95 to 1.98 Å", "Bader_charge_e": -1.74}]}, {"line": "Hf 4f", "atom": "Hf2", "which": "the defect's own Hf", "neighbours_in_r²SCAN": "4 N at 2.03 to 2.93 Å and 1 O at 2.11 Å", "Bader_charge_in_r²SCAN_e": 1.87, "against": "the line of Hf_Al(+1) in the same crystal", "shift_eV": {"r²SCAN": -1.32, "HSE06": -1.34, "PBEsol": -1.17}, "agreement_between_methods": "The three methods agree on the sign. They span 0.17 eV, or 13% of their mean size.", "parts_in_r²SCAN_eV": {"initial_state": -0.92, "screening": -0.4}, "alignment_and_images_included_in_r²SCAN_eV": -0.41, "reference_sites_in_r²SCAN": [{"neighbours": "5 N at 2.02 to 2.92 Å", "Bader_charge_e": 2.23}]}, {"line": "Al 2p", "atom": "Al4", "which": "the Al whose bonds the defect changes most, or one of several such, which is on or near a site of its own, 1.8 Å from the nearest part of the defect", "neighbours_in_r²SCAN": "1 O at 1.79 Å and 3 N at 1.86 to 1.89 Å", "Bader_charge_in_r²SCAN_e": 2.4, "against": "the line of Al in the perfect crystal", "shift_eV": {"r²SCAN": 0.29, "HSE06": 0.3, "PBEsol": 0.27}, "agreement_between_methods": "The three methods agree on the sign. They span 0.03 eV, or 10% of their mean size.", "parts_in_r²SCAN_eV": {"initial_state": 0.28, "screening": 0.01}, "alignment_and_images_included_in_r²SCAN_eV": 0.08, "reference_sites_in_r²SCAN": [{"neighbours": "4 N at 1.89 to 1.90 Å", "Bader_charge_e": 2.4}]}], "structure_in_r²SCAN": {"shape": "One O lies between the sites, with 3 Al at 1.79 to 2.03 Å and 1 Hf at 2.11 Å. One Hf lies on a 4-fold site of Al, with 4 N at 2.03 to 2.93 Å and 1 O at 2.11 Å. A 4-fold site of N is empty, 1.01 Å from the O and 1.73 Å from the Hf. Those two atoms are 2.11 Å apart.", "largest_force_eV_per_Å": 0.03, "triplet_above_the_closed_shell_at_this_structure_and_k_point_eV": 0.82, "nearest_and_most_shifted_atoms": {"columns": "atom, x, y and z (Å from the defect's middle), Bader charge (e), and initial-state shift (eV; Al 2p, Hf 4f, N 1s and O 1s) from its own site in the perfect crystal, or for one of the defect's own atoms from its reference", "rows": ["O1 -0.676 0.394 0.524 -1.67 -2.29", "Hf2 1.070 -0.622 -0.087 +1.87 -0.92", "Al3 -0.442 2.155 0.318 +2.40 +0.27", "Al4 -2.080 -0.692 0.313 +2.40 +0.28", "Al5 -0.311 0.179 -2.407 +1.64 -0.58", "N6 2.826 0.302 -0.509 -2.20 +0.28", "Al7 -0.468 0.270 2.538 +2.42 +0.07", "N8 1.152 -2.606 -0.512 -2.20 +0.27", "N9 1.141 -0.663 2.090 -2.24 -0.14", "N10 -2.081 -0.739 2.199 -2.38 -0.45", "N11 -0.398 2.173 2.204 -2.38 -0.45", "N12 1.274 -0.737 -3.009 -2.41 +0.00", "N13 -3.509 0.232 -0.428 -2.40 +0.13", "N14 -1.958 2.929 -0.426 -2.40 +0.13", "Al15 2.772 0.243 -2.420 +2.40 +0.07", "Al16 1.174 -2.525 -2.424 +2.40 +0.08", "N17 1.137 2.894 -0.401 -2.41 +0.30", "N18 -1.936 -2.434 -0.405 -2.41 +0.32"]}, "references": {"Hf_Al(+1)": "One Hf lies on a 4-fold site of Al, with 5 N at 2.02 to 2.92 Å.", "O_N(+1)": "One O lies on a 4-fold site of N, with 4 Al at 1.95 to 1.98 Å."}, "primitive_cell_Å": ["3.1071 0.0000 0.0000", "-1.5536 2.6908 0.0000", "0.0000 0.0000 4.9789"], "supercell_matrix": [[-4, 0, 0], [1, -2, 2], [2, 5, 0]], "nearest_image_Å": 12.4}, "run_times": ["r²SCAN relaxation in VASP, with core levels and a triplet's single point, 3 runs (160 atoms): 441 to 933 s each on 16 vCPUs (AMD EPYC, Intel Xeon).", "r²SCAN relaxation of the perfect cell in VASP, with core levels (160 atoms): 205 s on 16 vCPUs (AMD EPYC).", "r²SCAN single point in VASP, and its Bader charges in critic2, 4 runs (160 atoms): 183 to 245 s each on 16 vCPUs (AMD EPYC).", "r²SCAN single points without a core hole and with each, in VASP, from a semilocal warm-up, 5 runs (160 atoms): 252 to 1,007 s each on 16 vCPUs (AMD EPYC, Intel Xeon).", "HSE06 single point without a core hole, in VASP, from a semilocal warm-up, 4 runs (160 atoms): 359 to 660 s each on 16 vCPUs (AMD EPYC, Intel Xeon).", "HSE06 single point with a core hole, in VASP, from a semilocal warm-up, 7 runs (160 atoms): 383 to 772 s each on 16 vCPUs (AMD EPYC, Intel Xeon).", "PBEsol single points without a core hole and with each, in VASP, from a semilocal warm-up, 5 runs (160 atoms): 89 to 519 s each on 16 vCPUs (AMD EPYC, Intel Xeon).", "PBEsol single point without a core hole, in VASP, from a semilocal warm-up (160 atoms): 59 s on 16 vCPUs (Intel Xeon)."]}